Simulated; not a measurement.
{"material": "amorphous SiO₂/largely crystalline HfO₂ with an oxide layer of 50% La and 50% Na", "family": "dipole layers between amorphous silica and largely crystalline hafnia", "design": {"dopant": "Na", "codopant": "La", "share": 50}, "added_cations_1e14_per_cm2": {"La": 3.63, "Na": 3.63}, "method": "Learned potentials made this structure. NEP89 quenched the two films, and PET-MAD relaxed them, and then, with every mass set to 25 u, melted the middle of the stack at 5000 K, held it at 3200 K for 4.5 ps, cooled it to 1400 K in 9 ps and then to 100 K, and relaxed it. r²SCAN at 500 eV (PAW, Γ point, dipole correction) then relaxed it for up to 12 steps, towards 0.12 eV/Å. Atoms tagged 0 stayed where the potentials put them, and those tagged 2 moved as one body. The undoped stacks' and crystalline oxides' values were calculated beforehand in the DFT code, with the same PAW files. A threshold shift is the vacuum step of a blank, which is the same stack with a layer of HfO₂, less this stack's.", "check_against_measurements": "This method missed its check: for six elements, differences between mean shifts were 0.32 V off, where 0.25 was allowed and predicting no change gives 0.44. That supports a large change's direction, and not its size. The other quantities are unchecked. No measured shift was compared for Na.", "limits": "There is no silicon channel, gate metal or fixed charge, and the layer was put at the interface by hand. The potentials have no explicit long-range electrostatics. PET-MAD's energies favour large dipoles more than r²SCAN's do, so it probably exaggerates differences between layers. The slab's free faces can set its gap. The melt's height is fixed by an assumed volume for each oxide, which the added thickness mostly repeats.", "note": "This is one small glass. Its step scatters from glass to glass by 0.6 to 1.2 V, depending on the layer, so only the mean of many is a prediction. A state's shares are as the DFT code divides it among the atoms, and another division would give other shares.", "zero_of_the_shifts": "The blank only adds HfO₂ to HfO₂, which should shift nothing, yet its vacuum step lies 0.26 ± 0.05 V from that of the stack with no layer, for an unknown cause. So the zero of these shifts is unsure by about that much, and those from the blank were mostly more negative than the measured ones.", "threshold_shift_of_all_cells_V": {"mean": -1.167, "standard_error": 0.083, "cells": 125, "mean_from_the_stack_with_no_layer": -0.897}, "r2SCAN": {"vacuum_step_hafnia_less_silica_eV": 0.487, "slab_gap_eV": 3.475, "highest_filled_state_shares": {"Si": 0.0, "O": 0.95, "Hf": 0.05, "La": 0.0, "Na": 0.0}, "lowest_empty_state_shares": {"Si": 0.13, "O": 0.59, "Hf": 0.01, "La": 0.08, "Na": 0.2}, "threshold_shift_V": -2.32, "largest_force_left_eV_per_angstrom": 0.093, "dopants": {"La": {"effective_coordination_number": 4.13, "oxygen_bond_angstrom": 2.333, "share_of_its_oxygens_on_Si": 0.31, "share_of_its_oxygens_on_Hf": 0.69}, "Na": {"effective_coordination_number": 3.32, "oxygen_bond_angstrom": 2.309, "share_of_its_oxygens_on_Si": 0.58, "share_of_its_oxygens_on_Hf": 0.42}}, "Si_O_Si_bridges": 45, "oxygens_on_one_Si": 6, "O_O_bonds": 0}, "structure_from_the_learned_potentials": {"cell_angstrom": [10.5, 10.5, 29.0], "elements": "Si O O O O Si O Si O O O O O O O O Si O O O O Si Si O Si Si Si Si O O O O O O O O O Si O O O Si Si O O O Si O Si Si Si Si O O Si O O O O O O O Si Si O O Si Si O Si O O Hf O O O Hf O O Hf O Hf Hf Hf O O O Hf Hf Hf O O O O O O O O O O O Hf O Hf Hf O O O Hf Hf O Hf O Hf O O O O O Hf Hf O O O O O Hf O O O O Hf Hf O Hf O O O O O O O Hf Hf O O O La O La O La O Na Na Na Na O La O", "tags": "1111100110011010000000000111011101111111110010011001101101101011000000012121111111212112121212121221222211211111112122222122211122122111222212221111111111111111", "positions_angstrom": [[2.561, 9.801, 11.089], [4.274, 3.384, 12.679], [9.718, 10.21, 12.576], [2.365, 8.133, 11.002], [3.967, 10.314, 10.412], [8.188, 0.898, 6.814], [1.486, 5.811, 5.166], [6.641, 0.384, 13.755], [0.516, 6.618, 12.037], [5.612, 6.841, 7.162], [10.018, 4.666, 8.425], [8.283, 3.449, 9.821], [9.852, 4.554, 13.281], [2.063, 1.444, 7.786], [8.661, 9.089, 10.428], [3.98, 1.221, 5.837], [5.26, 0.381, 6.408], [0.76, 6.857, 7.481], [5.217, 0.581, 8.008], [10.128, 4.132, 5.918], [8.543, 2.496, 7.141], [6.962, 6.324, 7.961], [1.515, 7.2, 6.075], [6.756, 0.891, 6.002], [4.861, 9.972, 9.116], [1.875, 6.591, 11.103], [9.332, 2.293, 10.258], [8.441, 10.215, 11.571], [9.312, 0.175, 5.84], [5.432, 10.269, 14.583], [8.566, 5.732, 11.252], [2.961, 5.586, 11.735], [3.102, 7.544, 6.288], [0.205, 10.285, 15.006], [7.108, 9.894, 12.462], [2.402, 10.212, 12.616], [6.258, 9.412, 9.722], [0.218, 3.225, 12.879], [1.446, 10.462, 10.077], [10.257, 1.675, 9.099], [6.688, 5.554, 9.393], [5.888, 3.379, 12.934], [1.259, 4.335, 5.879], [4.125, 8.691, 8.423], [1.504, 5.865, 9.729], [7.865, 5.227, 7.095], [2.407, 1.551, 6.155], [8.888, 6.929, 13.611], [9.573, 6.01, 12.529], [0.943, 5.465, 8.302], [9.067, 4.085, 7.174], [7.719, 9.154, 9.082], [3.408, 6.317, 16.635], [0.387, 9.993, 7.705], [9.677, 0.485, 14.03], [10.211, 2.051, 13.881], [1.448, 0.438, 5.459], [8.362, 1.174, 10.912], [3.406, 5.314, 14.254], [7.754, 7.709, 8.393], [10.361, 2.871, 11.36], [8.077, 10.421, 8.16], [7.523, 4.704, 10.507], [3.108, 4.504, 12.949], [0.643, 8.482, 5.522], [5.111, 9.277, 6.083], [0.287, 9.986, 6.081], [4.492, 8.036, 6.966], [2.027, 2.975, 5.421], [0.948, 0.635, 8.706], [1.867, 4.512, 7.382], [1.777, 3.52, 13.042], [8.465, 9.751, 22.296], [8.084, 2.847, 16.468], [4.585, 9.744, 23.782], [6.024, 2.684, 19.958], [10.233, 0.998, 19.678], [6.304, 4.172, 14.256], [6.324, 0.907, 18.14], [2.341, 6.226, 18.405], [6.237, 8.236, 18.08], [4.934, 8.041, 19.798], [0.631, 0.99, 23.393], [2.306, 9.771, 18.39], [7.35, 1.002, 22.013], [8.724, 6.3, 20.126], [6.788, 6.313, 16.331], [5.882, 0.997, 23.407], [7.435, 6.351, 18.315], [3.222, 6.235, 22.302], [3.485, 9.76, 20.185], [1.776, 9.737, 23.82], [6.019, 6.28, 19.796], [4.585, 6.239, 23.784], [3.508, 6.248, 20.121], [1.777, 6.235, 23.821], [1.065, 0.983, 17.987], [7.03, 6.251, 23.834], [1.78, 2.736, 23.82], [1.114, 7.931, 18.061], [4.635, 4.495, 21.819], [0.633, 7.988, 23.397], [4.631, 0.992, 21.821], [0.632, 4.488, 23.396], [2.311, 2.7, 18.353], [3.577, 0.952, 18.239], [4.588, 2.747, 23.776], [6.375, 4.38, 18.127], [7.47, 2.599, 18.354], [10.178, 7.944, 19.673], [2.836, 2.627, 16.224], [4.886, 0.991, 19.738], [1.17, 4.529, 18.039], [10.155, 4.578, 19.547], [9.878, 1.002, 21.809], [3.477, 2.691, 20.159], [9.882, 7.996, 21.814], [4.635, 7.987, 21.824], [9.835, 9.751, 23.767], [5.882, 4.497, 23.409], [8.468, 6.251, 22.302], [0.761, 2.763, 19.778], [7.353, 7.999, 22.016], [7.031, 2.749, 23.829], [7.028, 9.749, 23.826], [8.79, 8.109, 18.123], [5.004, 4.435, 19.751], [6.065, 9.763, 20.102], [2.104, 0.988, 22.005], [9.836, 6.246, 23.775], [8.749, 2.842, 19.964], [8.466, 2.752, 22.298], [3.221, 9.738, 22.303], [0.778, 9.733, 19.831], [7.511, 9.777, 18.665], [0.783, 6.236, 19.914], [9.88, 4.499, 21.813], [2.108, 7.986, 22.012], [7.352, 4.504, 22.018], [2.104, 4.487, 22.007], [8.976, 5.033, 17.903], [9.838, 2.747, 23.769], [5.884, 7.995, 23.411], [3.22, 2.739, 22.298], [2.842, 9.591, 16.275], [3.678, 4.345, 18.275], [8.77, 9.711, 20.221], [8.276, 4.792, 15.497], [6.532, 4.116, 11.623], [4.71, 8.084, 16.229], [3.653, 8.147, 18.299], [4.486, 4.369, 16.067], [8.119, 0.509, 14.517], [10.015, 1.655, 16.49], [10.276, 8.518, 16.384], [7.028, 7.558, 12.424], [0.797, 8.652, 13.25], [6.313, 1.817, 13.06], [2.856, 0.75, 14.885], [8.854, 0.826, 18.213]]}, "structure_after_r2SCAN": {"cell_angstrom": [10.5, 10.5, 29.0], "elements": "Si O O O O Si O Si O O O O O O O O Si O O O O Si Si O Si Si Si Si O O O O O O O O O Si O O O Si Si O O O Si O Si Si Si Si O O Si O O O O O O O Si Si O O Si Si O Si O O Hf O O O Hf O O Hf O Hf Hf Hf O O O Hf Hf Hf O O O O O O O O O O O Hf O Hf Hf O O O Hf Hf O Hf O Hf O O O O O Hf Hf O O O O O Hf O O O O Hf Hf O Hf O O O O O O O Hf Hf O O O La O La O La O Na Na Na Na O La O", "tags": "1111100110011010000000000111011101111111110010011001101101101011000000012121111111212112121212121221222211211111112122222122211122122111222212221111111111111111", "positions_angstrom": [[2.583, 9.847, 11.091], [4.362, 3.572, 12.84], [9.779, 10.24, 12.637], [2.448, 8.18, 10.938], [3.97, 10.378, 10.382], [8.188, 0.898, 6.814], [1.486, 5.811, 5.166], [6.758, 0.587, 13.789], [0.565, 6.73, 11.992], [5.612, 6.841, 7.162], [10.018, 4.666, 8.425], [8.29, 3.484, 9.823], [9.905, 4.687, 13.23], [2.063, 1.444, 7.786], [8.666, 9.156, 10.454], [3.98, 1.221, 5.837], [5.26, 0.381, 6.408], [0.76, 6.857, 7.481], [5.217, 0.581, 8.008], [10.128, 4.132, 5.918], [8.543, 2.496, 7.141], [6.962, 6.324, 7.961], [1.515, 7.2, 6.075], [6.756, 0.891, 6.002], [4.861, 9.972, 9.116], [1.923, 6.655, 11.069], [9.397, 2.374, 10.25], [8.516, 10.286, 11.613], [9.312, 0.175, 5.84], [5.552, 10.47, 14.617], [8.656, 5.808, 11.156], [3.016, 5.649, 11.694], [3.102, 7.544, 6.288], [0.339, 10.527, 15.041], [7.155, 10.073, 12.493], [2.446, 10.263, 12.608], [6.255, 9.404, 9.716], [0.267, 3.366, 12.817], [1.445, 10.478, 10.074], [10.274, 1.708, 9.068], [6.69, 5.56, 9.38], [5.99, 3.608, 13.036], [1.259, 4.335, 5.879], [4.125, 8.691, 8.423], [1.523, 5.892, 9.71], [7.865, 5.227, 7.095], [2.407, 1.551, 6.155], [8.92, 7.062, 13.525], [9.612, 6.128, 12.46], [0.943, 5.465, 8.302], [9.067, 4.085, 7.174], [7.728, 9.157, 9.107], [3.581, 6.829, 16.64], [0.387, 9.993, 7.705], [9.777, 0.623, 14.037], [10.253, 2.176, 13.774], [1.448, 0.438, 5.459], [8.489, 1.248, 10.96], [3.302, 5.558, 14.258], [7.754, 7.709, 8.393], [10.457, 3.028, 11.275], [8.077, 10.421, 8.16], [7.566, 4.77, 10.508], [3.132, 4.656, 12.991], [0.643, 8.482, 5.522], [5.111, 9.277, 6.083], [0.287, 9.986, 6.081], [4.492, 8.036, 6.966], [2.027, 2.975, 5.421], [0.948, 0.635, 8.706], [1.867, 4.512, 7.382], [1.832, 3.622, 13.027], [8.747, 10.258, 22.387], [8.325, 3.27, 16.528], [4.866, 10.251, 23.874], [6.296, 3.182, 20.033], [10.489, 1.5, 19.772], [6.401, 4.502, 14.294], [6.566, 1.386, 18.233], [2.6, 6.73, 18.494], [6.501, 8.726, 18.188], [5.197, 8.532, 19.898], [0.912, 1.497, 23.484], [2.559, 10.265, 18.513], [7.632, 1.509, 22.104], [8.995, 6.789, 20.189], [6.983, 6.835, 16.376], [6.164, 1.504, 23.498], [7.693, 6.845, 18.408], [3.504, 6.742, 22.393], [3.763, 10.251, 20.27], [2.058, 10.244, 23.912], [6.292, 6.769, 19.884], [4.867, 6.746, 23.875], [3.786, 6.734, 20.197], [2.059, 6.742, 23.912], [1.299, 1.468, 18.069], [7.312, 6.758, 23.926], [2.062, 3.243, 23.911], [1.37, 8.438, 18.175], [4.917, 5.002, 21.91], [0.915, 8.495, 23.489], [4.913, 1.499, 21.912], [0.914, 4.995, 23.488], [2.554, 3.185, 18.456], [3.82, 1.45, 18.347], [4.87, 3.254, 23.867], [6.656, 4.88, 18.197], [7.722, 3.08, 18.444], [10.444, 8.447, 19.777], [3.02, 3.029, 16.261], [5.148, 1.488, 19.833], [1.432, 5.022, 18.129], [10.417, 5.081, 19.616], [10.16, 1.509, 21.9], [3.754, 3.212, 20.235], [10.164, 8.503, 21.905], [4.917, 8.494, 21.915], [10.117, 10.258, 23.858], [6.163, 5.004, 23.5], [8.75, 6.758, 22.393], [1.034, 3.258, 19.874], [7.635, 8.506, 22.107], [7.312, 3.256, 23.92], [7.309, 10.256, 23.917], [9.04, 8.613, 18.227], [5.264, 4.928, 19.822], [6.336, 10.258, 20.213], [2.386, 1.494, 22.096], [10.118, 6.752, 23.866], [9.022, 3.361, 20.027], [8.748, 3.259, 22.389], [3.503, 10.245, 22.395], [1.048, 10.24, 19.942], [7.768, 10.274, 18.789], [1.054, 6.733, 19.993], [10.161, 5.006, 21.904], [2.39, 8.493, 22.103], [7.634, 5.011, 22.109], [2.386, 4.994, 22.098], [9.239, 5.55, 17.933], [10.12, 3.254, 23.86], [6.165, 8.502, 23.502], [3.502, 3.246, 22.39], [3.045, 10.08, 16.387], [3.934, 4.836, 18.323], [9.051, 10.215, 20.314], [8.404, 5.22, 15.587], [6.592, 4.259, 11.667], [4.996, 8.584, 16.344], [3.9, 8.616, 18.399], [4.559, 4.848, 16.072], [8.229, 0.65, 14.557], [10.204, 1.993, 16.518], [10.502, 8.952, 16.554], [6.956, 7.719, 12.688], [0.922, 8.728, 13.391], [6.456, 2.057, 13.168], [2.965, 1.135, 14.951], [9.097, 1.321, 18.317]]}, "run_times": ["melt and quench of 2 cells with the learned potential PET-MAD, 64 runs (160 atoms): 2,275 to 6,032 s each on 4 vCPUs (AMD EPYC, Intel Xeon).", "r²SCAN relaxation, 125 runs (160 atoms): 146 to 963 s each on 16 vCPUs (AMD EPYC, Intel Xeon).", "HSE06 single point, 4 runs (160 atoms): 442 to 851 s each on 16 vCPUs (AMD EPYC, Intel Xeon)."]}